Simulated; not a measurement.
{"formula": "Y4CoGa12", "space_group": "Im-3m", "property": "Bader charges", "method": {"name": "r²SCAN, with Bader's analysis of the density", "program": "our DFT code", "known_error": "In our tests on over 100 crystals, our DFT code's and VASP's mean charges of an element differed by 0.01 e in the median, and by about 0.3 e at most, in perchlorates, where our DFT code's match a calculation with all the electrons."}, "notes": ["Sites are numbered by element in the order of the structure's list, and are given only where an element's atoms differ by 0.05 e or more.", "A Bader charge is not an oxidation state: in a salt it's usually smaller, and in an alloy it also counts how the atoms share the space.", "Our own script averages the atoms' charges, and gives any maximum of the density on a bond between two like atoms of a non-metal or metalloid to those atoms.", "Electrons between the atoms, as in an electride, count as an atom's unless the density has a maximum there.", "The remaining notes are on the crystal's structure and ground state.", "r²SCAN puts the magnetic metals Cr, Fe and Co too low in energy beside many of their compounds, so one that has been made can seem unstable, most of all where that element is among its competing phases."], "values": {"mean_charges_e": {"Y": 1.53, "Co": -0.47, "Ga": -0.47}, "charges_of_unlike_sites_e": {"Ga1": -0.51, "Ga2": -0.43}, "mean_basin_volumes_Å3": {"Y": 15.3, "Co": 15.0, "Ga": 19.4}}, "structure": {"cell": {"a": 8.515}, "sites": [["Y", "8c", 0.25, 0.25, 0.25], ["Co", "2a", 0, 0, 0], ["Ga", "12d", 0.25, 0, 0.5], ["Ga", "12e", 0.2837, 0, 0]], "relaxed_in": "r²SCAN", "starting_structure": "a calculated one from the Alexandria database"}, "ground_state": {"method": "r²SCAN", "program": "our DFT code", "energy_above_hull_meV_per_atom": 29, "magnetic_order": "none"}, "run_times": {"this_property": ["Our DFT code, r²SCAN single point with Bader charges (17 atoms, 9×9×9 k-mesh): 19 s on 16 vCPUs (AMD EPYC)."]}}